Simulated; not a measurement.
{"material": "amorphous Be₀.₆Si₀.₄O₁.₄ on GaN", "family": "amorphous insulators on GaN and silicon carbide", "design": {"channel": "GaN", "host": "Be", "guest": "Si", "share": 0.4, "nitrogen": 0}, "what": "one periodic stack of amorphous Be₀.₆Si₀.₄O₁.₄ and GaN(0001), with two interfaces", "formula": "Be34Ga120H18N120O89Si23", "method": "Quenched from the melt with the learned potential PET-MAD, and partly relaxed in r²SCAN with the channel's inner planes held. The barriers use this stack's line-up, HSE06 edges for the channel, and dielectric-dependent PBE0 edges for the vibrating glass. The channel is two mirrored halves, whose backs are capped with hydrogen and face each other across a gap.", "check_against_measurements": {"summary": "Barriers for holes were compared with 18 photoemission values from three groups, mostly of simple oxides on GaN. A change of insulator within one group's values was 0.63 eV off, against 1.03 eV for predicting no change, but among the metal oxides alone it was hardly better than predicting no change. Barriers for electrons failed the same check (1.6 eV off, no better than no change), and oxynitrides, the interface's own dipole and the other properties are unchecked.", "properties": {"barrier for holes": {"bar": "missed, with an error in a change of 0.63 eV, where 0.5 was allowed and predicting no change gives 1.03", "least_change_taken_as_resolved": "0.65 eV"}}, "failed": {"barrier for electrons": "an error in a change of 1.63 eV, against a bar of 0.50 and 1.60 for predicting no change"}}, "known_limit": "Against 12 measured cases on GaN and SiC, ten of this method's conduction edges were within about 0.8 eV, as often high as low. MgO's was about 3 eV too low, and that of an oxide of Al and Ti 1.5 eV too high. So a change in the barrier for electrons between insulators was no better than predicting none.", "caveats": ["By our own rule, a cell is partly crystallised if its cations' strongest Bragg peak is over half a perfect crystal's. Glassy ones have 0.15 to 0.4 of it, and some lie between.", "The hybrid's gaps of these glasses can miss those of real films by about 2 eV either way. Silica's is 9.9 eV against a measured 8.9 (Afanas'ev and Stesmans, 2000), and MgO's barriers on GaN are 2.3 eV for holes and 0.1 for electrons, against a measured 1.2 and 2.8 (Supardan and colleagues, 2019)."], "quench_ps": 13.8, "partly_crystallised": false, "strongest_bragg_peak_of_the_cations": 0.171, "barriers_ev": {"electrons": 3.929, "holes": 1.595}, "r2scan_gap_at_one_k_point_ev": 1.89, "largest_force_left_ev_angstrom": 0.099, "structure_from_learned_potential": {"lattice_angstrom": [[9.567, 5.524, 0.0], [-9.567, 5.524, 0.0], [0.0, 0.0, 46.57]], "sites_fractional": [["Ga", 0.0001, 0.503, 0.6023], ["Ga", 0.1695, 0.8387, 0.6031], ["Ga", 0.9927, 0.9974, 0.6033], ["Ga", 0.1715, 0.3428, 0.6004], ["Ga", 0.3388, 0.6709, 0.6036], ["Ga", 0.3349, 0.1719, 0.5992], ["Ga", 0.5005, 0.5026, 0.603], ["Ga", 0.6678, 0.8403, 0.6003], ["Ga", 0.5015, 0.0029, 0.5991], ["Ga", 0.6676, 0.3347, 0.6048], ["Ga", 0.8325, 0.667, 0.6037], ["Ga", 0.8406, 0.1728, 0.5998], ["N", 0.1703, 0.6713, 0.5904], ["N", 0.3335, 0.0059, 0.588], ["N", 0.1643, 0.1673, 0.5909], ["N", 0.3375, 0.506, 0.5876], ["N", 0.5, 0.8343, 0.587], ["N", 0.5021, 0.336, 0.589], ["N", 0.6677, 0.6704, 0.5897], ["N", 0.8344, 0.0033, 0.5869], ["N", 0.6706, 0.1713, 0.5889], ["N", 0.8318, 0.5006, 0.5894], ["N", 0.9996, 0.8337, 0.5895], ["N", 0.0052, 0.3411, 0.5864], ["Ga", 0.1676, 0.667, 0.5475], ["Ga", 0.3327, 0.9999, 0.546], ["Ga", 0.1653, 0.1664, 0.5468], ["Ga", 0.3344, 0.5017, 0.5464], ["Ga", 0.4996, 0.8322, 0.5459], ["Ga", 0.5015, 0.3346, 0.5467], ["Ga", 0.667, 0.6669, 0.5472], ["Ga", 0.8334, 0.0003, 0.5459], ["Ga", 0.6677, 0.1682, 0.5467], ["Ga", 0.833, 0.4998, 0.5473], ["Ga", 0.9995, 0.8327, 0.5474], ["Ga", 0.0007, 0.3349, 0.5457], ["N", 0.0, 0.5, 0.533], ["N", 0.1667, 0.8333, 0.533], ["N", 0.0, 0.0, 0.533], ["N", 0.1667, 0.3333, 0.533], ["N", 0.3333, 0.6667, 0.533], ["N", 0.3333, 0.1667, 0.533], ["N", 0.5, 0.5, 0.533], ["N", 0.6667, 0.8333, 0.533], ["N", 0.5, 0.0, 0.533], ["N", 0.6667, 0.3333, 0.533], ["N", 0.8333, 0.6667, 0.533], ["N", 0.8333, 0.1667, 0.533], ["Ga", 0.0, 0.5, 0.4909], ["Ga", 0.1667, 0.8333, 0.4909], ["Ga", 0.0, 0.0, 0.4909], ["Ga", 0.1667, 0.3333, 0.4909], ["Ga", 0.3333, 0.6667, 0.4909], ["Ga", 0.3333, 0.1667, 0.4909], ["Ga", 0.5, 0.5, 0.4909], ["Ga", 0.6667, 0.8333, 0.4909], ["Ga", 0.5, 0.0, 0.4909], ["Ga", 0.6667, 0.3333, 0.4909], ["Ga", 0.8333, 0.6667, 0.4909], ["Ga", 0.8333, 0.1667, 0.4909], ["N", 0.1667, 0.6667, 0.4772], ["N", 0.3333, 1.0, 0.4772], ["N", 0.1667, 0.1667, 0.4772], ["N", 0.3333, 0.5, 0.4772], ["N", 0.5, 0.8333, 0.4772], ["N", 0.5, 0.3333, 0.4772], ["N", 0.6667, 0.6667, 0.4772], ["N", 0.8333, 1.0, 0.4772], ["N", 0.6667, 0.1667, 0.4772], ["N", 0.8333, 0.5, 0.4772], ["N", 0.0, 0.8333, 0.4772], ["N", 1.0, 0.3333, 0.4772], ["Ga", 0.1667, 0.6667, 0.4352], ["Ga", 0.3333, 1.0, 0.4352], ["Ga", 0.1667, 0.1667, 0.4352], ["Ga", 0.3333, 0.5, 0.4352], ["Ga", 0.5, 0.8333, 0.4352], ["Ga", 0.5, 0.3333, 0.4352], ["Ga", 0.6667, 0.6667, 0.4352], ["Ga", 0.8333, 1.0, 0.4352], ["Ga", 0.6667, 0.1667, 0.4352], ["Ga", 0.8333, 0.5, 0.4352], ["Ga", 0.0, 0.8333, 0.4352], ["Ga", 1.0, 0.3333, 0.4352], ["N", 0.0, 0.5, 0.4214], ["N", 0.1667, 0.8333, 0.4214], ["N", 0.0, 0.0, 0.4214], ["N", 0.1667, 0.3333, 0.4214], ["N", 0.3333, 0.6667, 0.4214], ["N", 0.3333, 0.1667, 0.4214], ["N", 0.5, 0.5, 0.4214], ["N", 0.6667, 0.8333, 0.4214], ["N", 0.5, 0.0, 0.4214], ["N", 0.6667, 0.3333, 0.4214], ["N", 0.8333, 0.6667, 0.4214], ["N", 0.8333, 0.1667, 0.4214], ["Ga", 0.0, 0.5, 0.3794], ["Ga", 0.1667, 0.8333, 0.3794], ["Ga", 0.0, 0.0, 0.3794], ["Ga", 0.1667, 0.3333, 0.3794], ["Ga", 0.3333, 0.6667, 0.3794], ["Ga", 0.3333, 0.1667, 0.3794], ["Ga", 0.5, 0.5, 0.3794], ["Ga", 0.6667, 0.8333, 0.3794], ["Ga", 0.5, 0.0, 0.3794], ["Ga", 0.6667, 0.3333, 0.3794], ["Ga", 0.8333, 0.6667, 0.3794], ["Ga", 0.8333, 0.1667, 0.3794], ["N", 0.1667, 0.6667, 0.3657], ["N", 0.3333, 1.0, 0.3657], ["N", 0.1667, 0.1667, 0.3657], ["N", 0.3333, 0.5, 0.3657], ["N", 0.5, 0.8333, 0.3657], ["N", 0.5, 0.3333, 0.3657], ["N", 0.6667, 0.6667, 0.3657], ["N", 0.8333, 1.0, 0.3657], ["N", 0.6667, 0.1667, 0.3657], ["N", 0.8333, 0.5, 0.3657], ["N", 0.0, 0.8333, 0.3657], ["N", 1.0, 0.3333, 0.3657], ["H", 0.3333, 1.0, 0.3438], ["H", 0.1667, 0.1667, 0.3438], ["H", 0.3333, 0.5, 0.3438], ["H", 0.5, 0.8333, 0.3438], ["H", 0.6667, 0.6667, 0.3438], ["H", 0.6667, 0.1667, 0.3438], ["H", 0.8333, 0.5, 0.3438], ["H", 0.0, 0.8333, 0.3438], ["H", 1.0, 0.3333, 0.3438], ["Ga", 0.0015, 0.4975, 0.9989], ["Ga", 0.1669, 0.8294, 0.0021], ["Ga", 0.0037, 0.9999, 0.0019], ["Ga", 0.1683, 0.3372, 0.0002], ["Ga", 0.3327, 0.6718, 0.9999], ["Ga", 0.3337, 0.1635, 0.0027], ["Ga", 0.496, 0.4925, 0.9999], ["Ga", 0.659, 0.8345, 0.9949], ["Ga", 0.501, 0.0028, 0.0015], ["Ga", 0.6657, 0.3309, 0.0017], ["Ga", 0.8381, 0.6683, 0.0004], ["Ga", 0.8433, 0.1713, 0.9978], ["N", 0.1641, 0.6627, 0.0145], ["N", 0.3349, 0.9984, 0.0159], ["N", 0.1684, 0.1701, 0.0138], ["N", 0.3362, 0.5041, 0.013], ["N", 0.5036, 0.8368, 0.0138], ["N", 0.4989, 0.3315, 0.0154], ["N", 0.6635, 0.6672, 0.0102], ["N", 0.8301, 0.995, 0.0109], ["N", 0.6734, 0.1673, 0.0132], ["N", 0.8332, 0.4987, 0.013], ["N", 0.001, 0.8333, 0.0157], ["N", 0.0032, 0.3337, 0.015], ["Ga", 0.1661, 0.6656, 0.0559], ["Ga", 0.3336, 0.9994, 0.0568], ["Ga", 0.1668, 0.1676, 0.056], ["Ga", 0.3336, 0.5007, 0.0554], ["Ga", 0.5012, 0.8337, 0.0555], ["Ga", 0.5, 0.3334, 0.0567], ["Ga", 0.6661, 0.6677, 0.0544], ["Ga", 0.8316, 0.9989, 0.0545], ["Ga", 0.6683, 0.1667, 0.0555], ["Ga", 0.8342, 0.5001, 0.0554], ["Ga", 0.0004, 0.8332, 0.0566], ["Ga", 0.0002, 0.3335, 0.0559], ["N", 0.0, 0.5, 0.0695], ["N", 0.1667, 0.8333, 0.0695], ["N", 0.0, 0.0, 0.0695], ["N", 0.1667, 0.3333, 0.0695], ["N", 0.3333, 0.6667, 0.0695], ["N", 0.3333, 0.1667, 0.0695], ["N", 0.5, 0.5, 0.0695], ["N", 0.6667, 0.8333, 0.0695], ["N", 0.5, 0.0, 0.0695], ["N", 0.6667, 0.3333, 0.0695], ["N", 0.8333, 0.6667, 0.0695], ["N", 0.8333, 0.1667, 0.0695], ["Ga", 0.0, 0.5, 0.1115], ["Ga", 0.1667, 0.8333, 0.1115], ["Ga", 0.0, 0.0, 0.1115], ["Ga", 0.1667, 0.3333, 0.1115], ["Ga", 0.3333, 0.6667, 0.1115], ["Ga", 0.3333, 0.1667, 0.1115], ["Ga", 0.5, 0.5, 0.1115], ["Ga", 0.6667, 0.8333, 0.1115], ["Ga", 0.5, 0.0, 0.1115], ["Ga", 0.6667, 0.3333, 0.1115], ["Ga", 0.8333, 0.6667, 0.1115], ["Ga", 0.8333, 0.1667, 0.1115], ["N", 0.1667, 0.6667, 0.1253], ["N", 0.3333, 1.0, 0.1253], ["N", 0.1667, 0.1667, 0.1253], ["N", 0.3333, 0.5, 0.1253], ["N", 0.5, 0.8333, 0.1253], ["N", 0.5, 0.3333, 0.1253], ["N", 0.6667, 0.6667, 0.1253], ["N", 0.8333, 1.0, 0.1253], ["N", 0.6667, 0.1667, 0.1253], ["N", 0.8333, 0.5, 0.1253], ["N", 0.0, 0.8333, 0.1253], ["N", 1.0, 0.3333, 0.1253], ["Ga", 0.1667, 0.6667, 0.1673], ["Ga", 0.3333, 1.0, 0.1673], ["Ga", 0.1667, 0.1667, 0.1673], ["Ga", 0.3333, 0.5, 0.1673], ["Ga", 0.5, 0.8333, 0.1673], ["Ga", 0.5, 0.3333, 0.1673], ["Ga", 0.6667, 0.6667, 0.1673], ["Ga", 0.8333, 1.0, 0.1673], ["Ga", 0.6667, 0.1667, 0.1673], ["Ga", 0.8333, 0.5, 0.1673], ["Ga", 0.0, 0.8333, 0.1673], ["Ga", 1.0, 0.3333, 0.1673], ["N", 0.0, 0.5, 0.1811], ["N", 0.1667, 0.8333, 0.1811], ["N", 0.0, 0.0, 0.1811], ["N", 0.1667, 0.3333, 0.1811], ["N", 0.3333, 0.6667, 0.1811], ["N", 0.3333, 0.1667, 0.1811], ["N", 0.5, 0.5, 0.1811], ["N", 0.6667, 0.8333, 0.1811], ["N", 0.5, 0.0, 0.1811], ["N", 0.6667, 0.3333, 0.1811], ["N", 0.8333, 0.6667, 0.1811], ["N", 0.8333, 0.1667, 0.1811], ["Ga", 0.0, 0.5, 0.2231], ["Ga", 0.1667, 0.8333, 0.2231], ["Ga", 0.0, 0.0, 0.2231], ["Ga", 0.1667, 0.3333, 0.2231], ["Ga", 0.3333, 0.6667, 0.2231], ["Ga", 0.3333, 0.1667, 0.2231], ["Ga", 0.5, 0.5, 0.2231], ["Ga", 0.6667, 0.8333, 0.2231], ["Ga", 0.5, 0.0, 0.2231], ["Ga", 0.6667, 0.3333, 0.2231], ["Ga", 0.8333, 0.6667, 0.2231], ["Ga", 0.8333, 0.1667, 0.2231], ["N", 0.1667, 0.6667, 0.2368], ["N", 0.3333, 1.0, 0.2368], ["N", 0.1667, 0.1667, 0.2368], ["N", 0.3333, 0.5, 0.2368], ["N", 0.5, 0.8333, 0.2368], ["N", 0.5, 0.3333, 0.2368], ["N", 0.6667, 0.6667, 0.2368], ["N", 0.8333, 1.0, 0.2368], ["N", 0.6667, 0.1667, 0.2368], ["N", 0.8333, 0.5, 0.2368], ["N", 0.0, 0.8333, 0.2368], ["N", 1.0, 0.3333, 0.2368], ["H", 0.3333, 1.0, 0.2587], ["H", 0.1667, 0.1667, 0.2587], ["H", 0.3333, 0.5, 0.2587], ["H", 0.5, 0.8333, 0.2587], ["H", 0.6667, 0.6667, 0.2587], ["H", 0.6667, 0.1667, 0.2587], ["H", 0.8333, 0.5, 0.2587], ["H", 0.0, 0.8333, 0.2587], ["H", 1.0, 0.3333, 0.2587], ["Be", 0.7814, 0.6573, 0.9341], ["O", 0.755, 0.639, 0.8676], ["O", 0.3494, 0.7164, 0.9624], ["O", 0.4108, 0.9356, 0.7687], ["Si", 0.073, 0.0237, 0.8365], ["Be", 0.6264, 0.5113, 0.7147], ["O", 0.4298, 0.8659, 0.9133], ["O", 0.1687, 0.2299, 0.7753], ["Be", 0.4778, 0.0095, 0.6653], ["O", 0.181, 0.3672, 0.9598], ["Be", 0.0154, 0.2699, 0.8289], ["O", 0.9935, 0.7284, 0.8932], ["Be", 0.913, 0.8483, 0.9504], ["O", 0.2222, 0.4599, 0.8705], ["O", 0.9535, 0.2658, 0.7942], ["O", 0.8077, 0.8079, 0.9273], ["Si", 0.6397, 0.6891, 0.8654], ["O", 0.8032, 0.6291, 0.6423], ["O", 0.8223, 0.0475, 0.6858], ["O", 0.038, 0.9868, 0.9623], ["Be", 0.0603, 0.4221, 0.7957], ["Si", 0.5558, 0.3796, 0.9412], ["Be", 0.6749, 0.6825, 0.8089], ["Be", 0.4079, 0.2327, 0.8913], ["Si", 0.5699, 0.9856, 0.7648], ["O", 0.558, 0.621, 0.7128], ["O", 0.0793, 0.1296, 0.6871], ["O", 0.0734, 0.1685, 0.8312], ["O", 0.4588, 0.2071, 0.863], ["O", 0.5819, 0.5179, 0.8057], ["O", 0.6711, 0.5142, 0.926], ["O", 0.4933, 0.0076, 0.9608], ["O", 0.993, 0.907, 0.8121], ["O", 0.2212, 0.7631, 0.6899], ["O", 0.3246, 0.6471, 0.7129], ["Be", 0.3446, 0.5153, 0.6523], ["O", 0.8668, 0.0327, 0.7773], ["O", 0.8483, 0.4602, 0.8749], ["Be", 0.1353, 0.921, 0.8061], ["O", 0.6556, 0.7539, 0.834], ["Si", 0.0967, 0.6655, 0.8194], ["O", 0.9228, 0.6564, 0.7519], ["O", 0.1851, 0.8726, 0.6412], ["O", 0.2094, 0.6493, 0.8369], ["O", 0.6706, 0.1074, 0.7881], ["O", 0.6667, 0.8863, 0.6403], ["Be", 0.3981, 0.9081, 0.8841], ["O", 0.5382, 0.131, 0.6858], ["O", 0.6183, 0.766, 0.8917], ["Si", 0.3865, 0.5425, 0.7137], ["Si", 0.9697, 0.1676, 0.7012], ["Be", 0.676, 0.8135, 0.9215], ["O", 0.0523, 0.9663, 0.8689], ["O", 0.0003, 0.3217, 0.6856], ["O", 0.9039, 0.1957, 0.9607], ["O", 0.3222, 0.1193, 0.963], ["O", 0.9881, 0.469, 0.6414], ["Si", 0.121, 0.8884, 0.8874], ["O", 0.9672, 0.3229, 0.8546], ["O", 0.6293, 0.0474, 0.7335], ["Si", 0.8088, 0.941, 0.6601], ["O", 0.9966, 0.7774, 0.6824], ["Be", 0.473, 0.4503, 0.8312], ["O", 0.1642, 0.8035, 0.7974], ["O", 0.4838, 0.5286, 0.8617], ["O", 0.6829, 0.3576, 0.7874], ["Si", 0.7575, 0.8774, 0.7653], ["O", 0.5543, 0.3881, 0.6903], ["Si", 0.4634, 0.8533, 0.9452], ["Be", 0.2155, 0.5187, 0.8406], ["Be", 0.9243, 0.4085, 0.6976], ["O", 0.5228, 0.0015, 0.8649], ["O", 0.4724, 0.9554, 0.6364], ["Be", 0.0078, 0.175, 0.7664], ["O", 0.9838, 0.199, 0.7342], ["O", 0.3841, 0.6779, 0.6431], ["O", 0.351, 0.3121, 0.824], ["Be", 0.33, 0.441, 0.9442], ["Si", 0.0163, 0.3442, 0.65], ["O", 0.7837, 0.5989, 0.7027], ["Be", 0.9117, 0.6047, 0.7209], ["Si", 0.6281, 0.3006, 0.6771], ["O", 0.6256, 0.3016, 0.6425], ["O", 0.6521, 0.5188, 0.7501], ["O", 0.7743, 0.3481, 0.6917], ["O", 0.0073, 0.47, 0.9608], ["Si", 0.233, 0.1451, 0.6906], ["O", 0.4295, 0.3028, 0.7687], ["O", 0.3403, 0.4541, 0.6842], ["O", 0.1674, 0.982, 0.917], ["Si", 0.8894, 0.6169, 0.869], ["Be", 0.3737, 0.1813, 0.8297], ["Be", 0.3595, 0.7675, 0.6925], ["O", 0.174, 0.8453, 0.9633], ["O", 0.9348, 0.9552, 0.6408], ["Be", 0.2098, 0.2854, 0.811], ["Be", 0.8167, 0.1328, 0.7892], ["Be", 0.8373, 0.3413, 0.8569], ["O", 0.6031, 0.857, 0.7702], ["O", 0.6149, 0.8494, 0.952], ["Be", 0.0629, 0.3728, 0.8818], ["O", 0.1765, 0.3905, 0.6395], ["O", 0.0313, 0.5448, 0.7932], ["Be", 0.476, 0.1418, 0.9496], ["Be", 0.7906, 0.6561, 0.76], ["O", 0.4525, 0.4232, 0.9607], ["O", 0.4794, 0.2377, 0.9211], ["O", 0.4835, 0.1388, 0.8163], ["O", 0.7072, 0.2417, 0.8392], ["Si", 0.2973, 0.2925, 0.7521], ["O", 0.4603, 0.4808, 0.6407], ["Si", 0.5857, 0.417, 0.7785], ["O", 0.0075, 0.5448, 0.7127], ["O", 0.0302, 0.3434, 0.9128], ["O", 0.2288, 0.9969, 0.6921], ["Be", 0.1682, 0.6523, 0.7187], ["O", 0.3292, 0.4476, 0.7422], ["O", 0.227, 0.0489, 0.8254], ["O", 0.7618, 0.7478, 0.7815], ["O", 0.3799, 0.5211, 0.917], ["O", 0.7899, 0.8544, 0.7329], ["O", 0.903, 0.1938, 0.637], ["O", 0.3264, 0.2237, 0.663], ["O", 0.1795, 0.7056, 0.7497], ["Be", 0.5781, 0.0348, 0.7047], ["Be", 0.4304, 0.3827, 0.6682], ["O", 0.279, 0.2064, 0.723], ["Si", 0.8363, 0.6933, 0.6735], ["O", 0.4996, 0.8944, 0.684], ["Be", 0.0385, 0.637, 0.7655], ["Be", 0.6945, 0.7629, 0.7104], ["Be", 0.268, 0.8201, 0.7706], ["Si", 0.159, 0.8523, 0.6748], ["Si", 0.1798, 0.982, 0.9508], ["Si", 0.5441, 0.135, 0.8487], ["Si", 0.3486, 0.4485, 0.8862], ["Be", 0.6407, 0.2228, 0.8043], ["O", 0.7636, 0.7932, 0.6788], ["O", 0.2559, 0.8925, 0.8753], ["O", 0.8715, 0.7004, 0.9624], ["O", 0.9733, 0.6646, 0.8378], ["O", 0.1759, 0.4169, 0.8146], ["O", 0.6035, 0.2943, 0.9639], ["Be", 0.5055, 0.839, 0.6499], ["O", 0.3116, 0.291, 0.8899], ["Si", 0.0226, 0.344, 0.9466]]}, "structure_after_r2scan": {"lattice_angstrom": [[9.567, 5.524, 0.0], [-9.567, 5.524, 0.0], [0.0, 0.0, 46.57]], "sites_fractional": [["Ga", 0.9991, 0.5023, 0.6024], ["Ga", 0.1652, 0.8303, 0.6027], ["Ga", 0.9887, 0.9941, 0.6024], ["Ga", 0.1689, 0.3405, 0.5991], ["Ga", 0.3349, 0.6674, 0.6037], ["Ga", 0.333, 0.1755, 0.6051], ["Ga", 0.5016, 0.5028, 0.6019], ["Ga", 0.6632, 0.8379, 0.6002], ["Ga", 0.4962, 0.9993, 0.6024], ["Ga", 0.6659, 0.3317, 0.6045], ["Ga", 0.8332, 0.6661, 0.6047], ["Ga", 0.8385, 0.17, 0.5994], ["N", 0.1685, 0.6661, 0.5888], ["N", 0.3294, 0.0063, 0.5906], ["N", 0.1625, 0.1651, 0.5911], ["N", 0.3371, 0.5045, 0.5871], ["N", 0.4958, 0.8341, 0.5877], ["N", 0.4993, 0.3329, 0.5896], ["N", 0.6694, 0.6711, 0.5897], ["N", 0.8305, 0.0003, 0.5865], ["N", 0.6661, 0.1656, 0.5895], ["N", 0.8301, 0.4989, 0.5896], ["N", 0.9987, 0.8315, 0.5893], ["N", 0.0024, 0.3396, 0.586], ["Ga", 0.1673, 0.6659, 0.5471], ["Ga", 0.3323, 0.0011, 0.5476], ["Ga", 0.1663, 0.1658, 0.5473], ["Ga", 0.3345, 0.5019, 0.5462], ["Ga", 0.4988, 0.8329, 0.5464], ["Ga", 0.4999, 0.3329, 0.5473], ["Ga", 0.6677, 0.6672, 0.5473], ["Ga", 0.833, 1.0, 0.5457], ["Ga", 0.6664, 0.1667, 0.5472], ["Ga", 0.8328, 0.4997, 0.5475], ["Ga", 0.9993, 0.8322, 0.5473], ["Ga", 0.0004, 0.3349, 0.5455], ["N", 0.0, 0.5, 0.533], ["N", 0.1667, 0.8333, 0.533], ["N", 0.0, 0.0, 0.533], ["N", 0.1667, 0.3333, 0.533], ["N", 0.3333, 0.6667, 0.533], ["N", 0.3333, 0.1667, 0.533], ["N", 0.5, 0.5, 0.533], ["N", 0.6667, 0.8333, 0.533], ["N", 0.5, 0.0, 0.533], ["N", 0.6667, 0.3333, 0.533], ["N", 0.8333, 0.6667, 0.533], ["N", 0.8333, 0.1667, 0.533], ["Ga", 0.0, 0.5, 0.4909], ["Ga", 0.1667, 0.8333, 0.4909], ["Ga", 0.0, 0.0, 0.4909], ["Ga", 0.1667, 0.3333, 0.4909], ["Ga", 0.3333, 0.6667, 0.4909], ["Ga", 0.3333, 0.1667, 0.4909], ["Ga", 0.5, 0.5, 0.4909], ["Ga", 0.6667, 0.8333, 0.4909], ["Ga", 0.5, 0.0, 0.4909], ["Ga", 0.6667, 0.3333, 0.4909], ["Ga", 0.8333, 0.6667, 0.4909], ["Ga", 0.8333, 0.1667, 0.4909], ["N", 0.1667, 0.6667, 0.4772], ["N", 0.3333, 1.0, 0.4772], ["N", 0.1667, 0.1667, 0.4772], ["N", 0.3333, 0.5, 0.4772], ["N", 0.5, 0.8333, 0.4772], ["N", 0.5, 0.3333, 0.4772], ["N", 0.6667, 0.6667, 0.4772], ["N", 0.8333, 1.0, 0.4772], ["N", 0.6667, 0.1667, 0.4772], ["N", 0.8333, 0.5, 0.4772], ["N", 0.0, 0.8333, 0.4772], ["N", 1.0, 0.3333, 0.4772], ["Ga", 0.1667, 0.6667, 0.4352], ["Ga", 0.3333, 1.0, 0.4352], ["Ga", 0.1667, 0.1667, 0.4352], ["Ga", 0.3333, 0.5, 0.4352], ["Ga", 0.5, 0.8333, 0.4352], ["Ga", 0.5, 0.3333, 0.4352], ["Ga", 0.6667, 0.6667, 0.4352], ["Ga", 0.8333, 1.0, 0.4352], ["Ga", 0.6667, 0.1667, 0.4352], ["Ga", 0.8333, 0.5, 0.4352], ["Ga", 0.0, 0.8333, 0.4352], ["Ga", 1.0, 0.3333, 0.4352], ["N", 0.0, 0.5, 0.4214], ["N", 0.1667, 0.8333, 0.4214], ["N", 0.0, 0.0, 0.4214], ["N", 0.1667, 0.3333, 0.4214], ["N", 0.3333, 0.6667, 0.4214], ["N", 0.3333, 0.1667, 0.4214], ["N", 0.5, 0.5, 0.4214], ["N", 0.6667, 0.8333, 0.4214], ["N", 0.5, 0.0, 0.4214], ["N", 0.6667, 0.3333, 0.4214], ["N", 0.8333, 0.6667, 0.4214], ["N", 0.8333, 0.1667, 0.4214], ["Ga", 0.0, 0.5, 0.3794], ["Ga", 0.1667, 0.8333, 0.3794], ["Ga", 0.0, 0.0, 0.3794], ["Ga", 0.1667, 0.3333, 0.3794], ["Ga", 0.3333, 0.6667, 0.3794], ["Ga", 0.3333, 0.1667, 0.3794], ["Ga", 0.5, 0.5, 0.3794], ["Ga", 0.6667, 0.8333, 0.3794], ["Ga", 0.5, 0.0, 0.3794], ["Ga", 0.6667, 0.3333, 0.3794], ["Ga", 0.8333, 0.6667, 0.3794], ["Ga", 0.8333, 0.1667, 0.3794], ["N", 0.1667, 0.6667, 0.3657], ["N", 0.3333, 1.0, 0.3657], ["N", 0.1667, 0.1667, 0.3657], ["N", 0.3333, 0.5, 0.3657], ["N", 0.5, 0.8333, 0.3657], ["N", 0.5, 0.3333, 0.3657], ["N", 0.6667, 0.6667, 0.3657], ["N", 0.8333, 1.0, 0.3657], ["N", 0.6667, 0.1667, 0.3657], ["N", 0.8333, 0.5, 0.3657], ["N", 0.0, 0.8333, 0.3657], ["N", 1.0, 0.3333, 0.3657], ["H", 0.3333, 1.0, 0.3438], ["H", 0.1667, 0.1667, 0.3438], ["H", 0.3333, 0.5, 0.3438], ["H", 0.5, 0.8333, 0.3438], ["H", 0.6667, 0.6667, 0.3438], ["H", 0.6667, 0.1667, 0.3438], ["H", 0.8333, 0.5, 0.3438], ["H", 0.0, 0.8333, 0.3438], ["H", 1.0, 0.3333, 0.3438], ["Ga", 0.0015, 0.4965, 0.9991], ["Ga", 0.1671, 0.8287, 0.0024], ["Ga", 0.003, 0.999, 0.0022], ["Ga", 0.1687, 0.3362, 0.0007], ["Ga", 0.3326, 0.67, 0.0001], ["Ga", 0.3331, 0.1622, 0.002], ["Ga", 0.4969, 0.4914, 0.9994], ["Ga", 0.6581, 0.8323, 0.9947], ["Ga", 0.5008, 0.0014, 0.001], ["Ga", 0.6657, 0.33, 0.0016], ["Ga", 0.8396, 0.6683, 0.9991], ["Ga", 0.8429, 0.1698, 0.9986], ["N", 0.1644, 0.6619, 0.0146], ["N", 0.3357, 0.9986, 0.0157], ["N", 0.1688, 0.1689, 0.0138], ["N", 0.3375, 0.5032, 0.0131], ["N", 0.5035, 0.8361, 0.0137], ["N", 0.4982, 0.3299, 0.0151], ["N", 0.6644, 0.666, 0.0099], ["N", 0.8295, 0.9933, 0.0113], ["N", 0.6727, 0.1661, 0.0131], ["N", 0.8332, 0.4985, 0.0128], ["N", 0.0009, 0.8323, 0.0157], ["N", 0.0038, 0.3332, 0.0154], ["Ga", 0.166, 0.6654, 0.0559], ["Ga", 0.3338, 0.9996, 0.0566], ["Ga", 0.167, 0.1676, 0.056], ["Ga", 0.3339, 0.5007, 0.0553], ["Ga", 0.5012, 0.8338, 0.0554], ["Ga", 0.4997, 0.3332, 0.0564], ["Ga", 0.6664, 0.6676, 0.0541], ["Ga", 0.8313, 0.9984, 0.0545], ["Ga", 0.668, 0.1664, 0.0554], ["Ga", 0.8342, 0.5004, 0.0552], ["Ga", 0.0, 0.8328, 0.0565], ["Ga", 0.0004, 0.3336, 0.0561], ["N", 0.0, 0.5, 0.0695], ["N", 0.1667, 0.8333, 0.0695], ["N", 0.0, 0.0, 0.0695], ["N", 0.1667, 0.3333, 0.0695], ["N", 0.3333, 0.6667, 0.0695], ["N", 0.3333, 0.1667, 0.0695], ["N", 0.5, 0.5, 0.0695], ["N", 0.6667, 0.8333, 0.0695], ["N", 0.5, 0.0, 0.0695], ["N", 0.6667, 0.3333, 0.0695], ["N", 0.8333, 0.6667, 0.0695], ["N", 0.8333, 0.1667, 0.0695], ["Ga", 0.0, 0.5, 0.1115], ["Ga", 0.1667, 0.8333, 0.1115], ["Ga", 0.0, 0.0, 0.1115], ["Ga", 0.1667, 0.3333, 0.1115], ["Ga", 0.3333, 0.6667, 0.1115], ["Ga", 0.3333, 0.1667, 0.1115], ["Ga", 0.5, 0.5, 0.1115], ["Ga", 0.6667, 0.8333, 0.1115], ["Ga", 0.5, 0.0, 0.1115], ["Ga", 0.6667, 0.3333, 0.1115], ["Ga", 0.8333, 0.6667, 0.1115], ["Ga", 0.8333, 0.1667, 0.1115], ["N", 0.1667, 0.6667, 0.1253], ["N", 0.3333, 1.0, 0.1253], ["N", 0.1667, 0.1667, 0.1253], ["N", 0.3333, 0.5, 0.1253], ["N", 0.5, 0.8333, 0.1253], ["N", 0.5, 0.3333, 0.1253], ["N", 0.6667, 0.6667, 0.1253], ["N", 0.8333, 1.0, 0.1253], ["N", 0.6667, 0.1667, 0.1253], ["N", 0.8333, 0.5, 0.1253], ["N", 0.0, 0.8333, 0.1253], ["N", 1.0, 0.3333, 0.1253], ["Ga", 0.1667, 0.6667, 0.1673], ["Ga", 0.3333, 1.0, 0.1673], ["Ga", 0.1667, 0.1667, 0.1673], ["Ga", 0.3333, 0.5, 0.1673], ["Ga", 0.5, 0.8333, 0.1673], ["Ga", 0.5, 0.3333, 0.1673], ["Ga", 0.6667, 0.6667, 0.1673], ["Ga", 0.8333, 1.0, 0.1673], ["Ga", 0.6667, 0.1667, 0.1673], ["Ga", 0.8333, 0.5, 0.1673], ["Ga", 0.0, 0.8333, 0.1673], ["Ga", 1.0, 0.3333, 0.1673], ["N", 0.0, 0.5, 0.1811], ["N", 0.1667, 0.8333, 0.1811], ["N", 0.0, 0.0, 0.1811], ["N", 0.1667, 0.3333, 0.1811], ["N", 0.3333, 0.6667, 0.1811], ["N", 0.3333, 0.1667, 0.1811], ["N", 0.5, 0.5, 0.1811], ["N", 0.6667, 0.8333, 0.1811], ["N", 0.5, 0.0, 0.1811], ["N", 0.6667, 0.3333, 0.1811], ["N", 0.8333, 0.6667, 0.1811], ["N", 0.8333, 0.1667, 0.1811], ["Ga", 0.0, 0.5, 0.2231], ["Ga", 0.1667, 0.8333, 0.2231], ["Ga", 0.0, 0.0, 0.2231], ["Ga", 0.1667, 0.3333, 0.2231], ["Ga", 0.3333, 0.6667, 0.2231], ["Ga", 0.3333, 0.1667, 0.2231], ["Ga", 0.5, 0.5, 0.2231], ["Ga", 0.6667, 0.8333, 0.2231], ["Ga", 0.5, 0.0, 0.2231], ["Ga", 0.6667, 0.3333, 0.2231], ["Ga", 0.8333, 0.6667, 0.2231], ["Ga", 0.8333, 0.1667, 0.2231], ["N", 0.1667, 0.6667, 0.2368], ["N", 0.3333, 1.0, 0.2368], ["N", 0.1667, 0.1667, 0.2368], ["N", 0.3333, 0.5, 0.2368], ["N", 0.5, 0.8333, 0.2368], ["N", 0.5, 0.3333, 0.2368], ["N", 0.6667, 0.6667, 0.2368], ["N", 0.8333, 1.0, 0.2368], ["N", 0.6667, 0.1667, 0.2368], ["N", 0.8333, 0.5, 0.2368], ["N", 0.0, 0.8333, 0.2368], ["N", 1.0, 0.3333, 0.2368], ["H", 0.3333, 1.0, 0.2587], ["H", 0.1667, 0.1667, 0.2587], ["H", 0.3333, 0.5, 0.2587], ["H", 0.5, 0.8333, 0.2587], ["H", 0.6667, 0.6667, 0.2587], ["H", 0.6667, 0.1667, 0.2587], ["H", 0.8333, 0.5, 0.2587], ["H", 0.0, 0.8333, 0.2587], ["H", 1.0, 0.3333, 0.2587], ["Be", 0.8073, 0.6606, 0.9291], ["O", 0.7323, 0.6111, 0.8656], ["O", 0.348, 0.7113, 0.9625], ["O", 0.3911, 0.9103, 0.7687], ["Si", 0.0505, 0.9924, 0.8382], ["Be", 0.6206, 0.4946, 0.7138], ["O", 0.4218, 0.8555, 0.9133], ["O", 0.1447, 0.1402, 0.7626], ["Be", 0.4145, 0.0244, 0.6632], ["O", 0.182, 0.3651, 0.9605], ["Be", 0.9568, 0.21, 0.8339], ["O", 0.9503, 0.6963, 0.8982], ["Be", 0.9078, 0.8485, 0.9502], ["O", 0.205, 0.4307, 0.8701], ["O", 0.919, 0.2368, 0.803], ["O", 0.8103, 0.809, 0.9258], ["Si", 0.6222, 0.6682, 0.8637], ["O", 0.816, 0.6247, 0.6434], ["O", 0.8243, 0.0337, 0.6829], ["O", 0.0351, 0.9851, 0.9628], ["Be", 0.0367, 0.388, 0.8011], ["Si", 0.5622, 0.3812, 0.9405], ["Be", 0.6482, 0.6559, 0.8063], ["Be", 0.4002, 0.2157, 0.8918], ["Si", 0.5514, 0.9659, 0.7634], ["O", 0.5433, 0.5966, 0.7128], ["O", 0.0888, 0.1206, 0.6811], ["O", 0.0524, 0.1414, 0.8354], ["O", 0.4328, 0.1645, 0.8645], ["O", 0.555, 0.49, 0.8031], ["O", 0.6811, 0.5143, 0.9257], ["O", 0.4921, 0.0038, 0.9603], ["O", 0.9705, 0.8813, 0.813], ["O", 0.2202, 0.759, 0.6948], ["O", 0.3038, 0.6114, 0.7134], ["Be", 0.3456, 0.5131, 0.651], ["O", 0.8543, 0.0127, 0.7737], ["O", 0.821, 0.4307, 0.8758], ["Be", 0.1132, 0.8943, 0.8069], ["O", 0.6352, 0.7286, 0.832], ["Si", 0.0834, 0.6426, 0.8223], ["O", 0.9083, 0.6246, 0.754], ["O", 0.1388, 0.7759, 0.6401], ["O", 0.2013, 0.6294, 0.8384], ["O", 0.6559, 0.0847, 0.7869], ["O", 0.6543, 0.8806, 0.6396], ["Be", 0.3672, 0.87, 0.8838], ["O", 0.5261, 0.1149, 0.6849], ["O", 0.6108, 0.7489, 0.8906], ["Si", 0.3707, 0.5098, 0.7126], ["Si", 0.9736, 0.1528, 0.6961], ["Be", 0.673, 0.8023, 0.9201], ["O", 0.0233, 0.9285, 0.8701], ["O", 0.0035, 0.3109, 0.6839], ["O", 0.9046, 0.1924, 0.9619], ["O", 0.3183, 0.1158, 0.9622], ["O", 0.9844, 0.4605, 0.6413], ["Si", 0.0901, 0.8537, 0.8901], ["O", 0.9385, 0.2854, 0.8592], ["O", 0.6051, 0.0309, 0.7322], ["Si", 0.7943, 0.9193, 0.6583], ["O", 0.0001, 0.7909, 0.6848], ["Be", 0.456, 0.4277, 0.83], ["O", 0.144, 0.7764, 0.799], ["O", 0.4655, 0.5086, 0.8605], ["O", 0.6636, 0.3327, 0.7889], ["Si", 0.738, 0.8544, 0.7631], ["O", 0.5526, 0.3757, 0.688], ["Si", 0.4612, 0.8476, 0.945], ["Be", 0.2084, 0.4992, 0.8406], ["Be", 0.9212, 0.3906, 0.6969], ["O", 0.4805, 0.95, 0.8613], ["O", 0.4479, 0.9481, 0.64], ["Be", 0.9968, 0.105, 0.7561], ["O", 0.9753, 0.1697, 0.7293], ["O", 0.3758, 0.6708, 0.643], ["O", 0.334, 0.2842, 0.8261], ["Be", 0.3297, 0.4367, 0.9442], ["Si", 0.0188, 0.3394, 0.6486], ["O", 0.7839, 0.5874, 0.703], ["Be", 0.9002, 0.5779, 0.7226], ["Si", 0.6264, 0.2837, 0.6766], ["O", 0.6228, 0.2856, 0.642], ["O", 0.6394, 0.4899, 0.749], ["O", 0.77, 0.3277, 0.6917], ["O", 0.0062, 0.4668, 0.9612], ["Si", 0.2414, 0.1339, 0.6813], ["O", 0.4154, 0.2656, 0.7654], ["O", 0.3356, 0.4331, 0.6817], ["O", 0.1481, 0.9616, 0.9175], ["Si", 0.8636, 0.5878, 0.8706], ["Be", 0.3529, 0.1506, 0.831], ["Be", 0.3549, 0.7481, 0.6961], ["O", 0.1744, 0.8431, 0.9639], ["O", 0.9186, 0.9316, 0.6388], ["Be", 0.1922, 0.272, 0.8225], ["Be", 0.8059, 0.1133, 0.7876], ["Be", 0.8095, 0.3067, 0.8596], ["O", 0.5857, 0.8367, 0.7682], ["O", 0.6121, 0.8424, 0.9512], ["Be", 0.0496, 0.3487, 0.8829], ["O", 0.1791, 0.3886, 0.6382], ["O", 0.0119, 0.5161, 0.7974], ["Be", 0.4757, 0.1398, 0.9492], ["Be", 0.7748, 0.6263, 0.7604], ["O", 0.457, 0.4246, 0.9599], ["O", 0.4824, 0.2371, 0.9208], ["O", 0.4629, 0.1117, 0.8163], ["O", 0.6825, 0.203, 0.8414], ["Si", 0.2853, 0.2392, 0.7454], ["O", 0.4718, 0.491, 0.6399], ["Si", 0.5655, 0.386, 0.7771], ["O", 0.0003, 0.5272, 0.7123], ["O", 0.0283, 0.3356, 0.9142], ["O", 0.2546, 0.9904, 0.6736], ["Be", 0.1577, 0.6262, 0.7214], ["O", 0.3077, 0.3948, 0.7378], ["O", 0.2044, 0.019, 0.8275], ["O", 0.741, 0.7235, 0.7793], ["O", 0.371, 0.5077, 0.9159], ["O", 0.7709, 0.836, 0.7305], ["O", 0.9091, 0.1882, 0.6357], ["O", 0.3342, 0.2205, 0.653], ["O", 0.164, 0.6683, 0.7531], ["Be", 0.5603, 0.0071, 0.7021], ["Be", 0.4404, 0.3841, 0.6649], ["O", 0.2962, 0.1739, 0.7139], ["Si", 0.8392, 0.6883, 0.6747], ["O", 0.4992, 0.8588, 0.6868], ["Be", 0.0232, 0.6072, 0.7691], ["Be", 0.6712, 0.7447, 0.7085], ["Be", 0.2515, 0.7906, 0.7728], ["Si", 0.1477, 0.8166, 0.6728], ["Si", 0.1742, 0.9761, 0.951], ["Si", 0.5173, 0.0953, 0.8485], ["Si", 0.336, 0.4286, 0.886], ["Be", 0.6213, 0.1943, 0.8044], ["O", 0.7486, 0.7729, 0.6775], ["O", 0.2155, 0.8391, 0.8786], ["O", 0.8764, 0.703, 0.9612], ["O", 0.9672, 0.6474, 0.8423], ["O", 0.171, 0.3982, 0.8148], ["O", 0.6036, 0.2927, 0.9638], ["Be", 0.4907, 0.8344, 0.6526], ["O", 0.303, 0.2729, 0.8902], ["Si", 0.0226, 0.3403, 0.9477]]}, "definitions": "The barrier for holes is the channel's valence edge less the insulator's, and that for electrons is the insulator's conduction edge less the channel's. By our own rule, the glass's valence edge passes over one filled level for every 20 anions, which in oxides usually puts it 0.2 to 0.7 eV under the highest, and with nitrogen can put it further. Its conduction edge passes over up to as many empty levels that are spread over fewer than ten atoms.", "run_times": ["r²SCAN and HSE06 on the channel's crystal (4 atoms): 11 s on 16 vCPUs (Intel Xeon).", "melt, quench and vibrations of the glass with PET-MAD, 6 runs (132 atoms): 2,958 to 4,995 s each on 4 vCPUs (AMD EPYC).", "r²SCAN relaxation of the glass in the DFT code, 6 runs (132 atoms): 100 to 735 s each on 16 vCPUs (AMD EPYC, Intel Xeon).", "levels of the glass in the DFT code, once with HSE06 and twice with dielectric-dependent PBE0, 6 runs (132 atoms): 166 to 368 s each on 16 vCPUs (AMD EPYC, Intel Xeon).", "melt and quench of the insulator on the channel with PET-MAD, 10 runs (314 atoms): 649 to 1,782 s each on 16 vCPUs (AMD EPYC, Intel Xeon).", "r²SCAN relaxation of the stack in the DFT code, 10 runs (404 atoms): 347 to 1,100 s each on 16 vCPUs (AMD EPYC, Intel Xeon)."]}